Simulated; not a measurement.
{"formula": "Ba3SrSi8O8N8", "space_group": "P1", "property": "Seebeck coefficient against doping and temperature", "of": {"carriers": "holes"}, "method": {"name": "Boltzmann equation at a constant relaxation time, on HSE06's bands with spin–orbit coupling, as our own script fitted them to its levels and r²SCAN's", "program": "The DFT code and BoltzTraP2 26.3.1", "known_error": "In our only tests with gaps over 1 eV in r²SCAN, on three oxides and TiCoSb, whose gaps reach 2.2 eV, it fell short of all 14 measured coefficients, typically by a third. Our checks add no k-points between the lines that a note describes, so a value can occasionally be off by several times what they show, above all where many bands cross near an edge, as in a supercell."}, "notes": ["Each mass is that of one parabolic band with as many holes and the same conductivity or Seebeck coefficient.", "While one sign of carrier conducts, the coefficient depends on how the relaxation time changes with energy, and not on its length. The second set of values has scattering in proportion to the density of states, which in doped crystals missed measurements by more, nearly always falling short, and sometimes had the wrong sign.", "Doping only moves the Fermi level in the static crystal's bands, which is crude at 10²¹ per cm³. Phonon drag and polarons are left out, and whether the crystal can be so doped or so heated isn't calculated.", "The remaining notes are on the crystal's structure and ground state.", "The gap in r²SCAN is typically 20 to 30% too narrow, by our tests."], "caution": "Some of these results are doubtful; see the notes after them.", "structure": {"cell": {"a": 4.805, "b": 5.502, "c": 14.326, "alpha": 88.92, "beta": 89.24, "gamma": 90.03}, "sites": [["Ba", "1a", 0, 0, 0], ["Ba", "1a", 0.0043, 0.5052, 0.4449], ["Ba", "1a", 0.5022, 0.9864, 0.4973], ["Sr", "1a", 0.4815, 0.4734, 0.9388], ["Si", "1a", 0.4417, 0.9837, 0.7758], ["Si", "1a", 0.4461, 0.4908, 0.672], ["Si", "1a", 0.4679, 0.2013, 0.1717], ["Si", "1a", 0.4668, 0.6947, 0.2652], ["Si", "1a", 0.9642, 0.9992, 0.2714], ["Si", "1a", 0.9709, 0.5023, 0.1678], ["Si", "1a", 0.9436, 0.2961, 0.7708], ["Si", "1a", 0.9473, 0.7995, 0.6767], ["O", "1a", 0.0059, 0.0434, 0.3813], ["O", "1a", -0.0123, 0.3685, 0.878], ["O", "1a", 0, 0.8746, 0.5687], ["O", "1a", 0.0348, 0.5503, 0.0585], ["O", "1a", 0.508, 0.1465, 0.0623], ["O", "1a", 0.508, 0.6224, 0.3739], ["O", "1a", 0.4889, 0.913, 0.8842], ["O", "1a", 0.5048, 0.4409, 0.563], ["N", "1a", 0.1136, 0.7202, 0.2409], ["N", "1a", 0.0909, 0.0127, 0.7499], ["N", "1a", 0.1162, 0.2221, 0.1998], ["N", "1a", 0.0933, 0.5143, 0.6971], ["N", "1a", 0.5877, 0.2713, 0.7485], ["N", "1a", 0.5914, 0.7731, 0.7002], ["N", "1a", 0.6164, 0.9776, 0.242], ["N", "1a", 0.619, 0.4806, 0.1941]], "relaxed_in": "r²SCAN", "starting_structure": "a calculated one from the Materials Project"}, "values": {"net_doping_per_cm3": [1e+18, 1e+19, 1e+20, 1e+21], "seebeck_coefficient_microvolt_per_K": {"300 K": [596, 398, 202, 60], "600 K": [678, 480, 284, 120], "900 K": [737, 538, 342, 163]}, "seebeck_coefficient_with_scattering_by_density_of_states_microvolt_per_K": {"300 K": [578, 379, 181, 13], "600 K": [635, 437, 239, 56], "900 K": [679, 481, 283, 97]}, "seebeck_coefficient_by_axis_microvolt_per_K": {"best conducting": {"300 K": [605, 407, 212, 70], "600 K": [694, 496, 301, 135], "900 K": [754, 556, 360, 178]}, "second": {"300 K": [584, 385, 187, 36], "600 K": [648, 450, 252, 76], "900 K": [693, 494, 297, 111]}, "third": {"300 K": [null, null, null, null], "600 K": [null, null, null, null], "900 K": [null, null, null, null]}}, "conductivity_over_relaxation_time_1e18_per_ohm_m_s": {"300 K": [0.009, 0.09, 0.87, 6.4], "600 K": [0.0074, 0.074, 0.72, 5.9], "900 K": [0.0062, 0.061, 0.6, 5.2]}, "conductivity_over_relaxation_time_by_axis_1e18_per_ohm_m_s": {"best conducting": {"300 K": [0.016, 0.16, 1.6, 14], "600 K": [0.014, 0.14, 1.4, 13], "900 K": [0.013, 0.13, 1.3, 12]}, "second": {"300 K": [0.011, 0.11, 1.0, 5.6], "600 K": [0.0078, 0.077, 0.74, 4.7], "900 K": [0.0054, 0.054, 0.52, 3.7]}, "third": {"300 K": [null, null, null, null], "600 K": [null, null, null, null], "900 K": [null, null, null, null]}}, "fermi_level_below_the_valence_band_top_eV": {"300 K": [-0.13, -0.07, 0.0, 0.14], "600 K": [-0.3, -0.18, -0.06, 0.11], "900 K": [-0.5, -0.32, -0.14, 0.07]}, "conductivity_mass_in_electron_masses": {"300 K": [3.1, 3.1, 3.2, 4.4], "600 K": [3.8, 3.8, 3.9, 4.8], "900 K": [4.6, 4.6, 4.7, 5.4]}, "seebeck_mass_in_electron_masses": {"300 K": [2.2, 2.2, 2.1, 2.0], "600 K": [2.1, 2.1, 2.1, 2.2], "900 K": [2.2, 2.2, 2.2, 2.3]}, "highest_power_factor_over_relaxation_time_1e10_W_per_m_K2_s": {"300 K": 3.7, "600 K": 8.5, "900 K": 14}, "doping_at_that_power_factor_per_cm3": {"300 K": 1e+20, "600 K": 7e+20, "900 K": 1e+21}, "seebeck_coefficient_at_that_power_factor_microvolt_per_K": {"300 K": 170, "600 K": 136, "900 K": 163}, "gap_of_these_bands_eV": 5.34}, "ground_state": {"method": "r²SCAN", "program": "dft", "energy_above_hull_meV_per_atom": 3, "magnetic_order": "none"}, "notes_on_the_results": {"notes": ["The bands are r²SCAN's, corrected by a fit to HSE06's own levels at 37 k-points. Near the edges the fit misses a point that is left out of it by about 1 meV, on average.", "The bands have a gap of 5.34 eV, against a gap of 4.40 eV in r²SCAN with spin–orbit coupling.", "The sums count the calculated bands' states within 1.2 eV of the band edges, with BoltzTraP2's limit on the Fermi function's argument (fd._FD_XMAX) set to 60. For the second set, our script finds the mean squared velocity at each energy in bins of 0.005 meV, on up to eight randomly shifted k-meshes.", "BoltzTraP2 interpolated the bands from 994 k-points that symmetry leaves distinct, and misses further points near the edges by about 1 meV. The crystal's lattice planes lie up to 14.3 Å apart, so each k-point near a band edge was put on a line of 16 across the zone, at right angles to those planes. As a check, the sums were repeated with lines of half as many, and with a Fourier series that is smoother from one line to the next, each time with other random shifts. That changes the given tables of Seebeck coefficients and conductivities by 5% or less, with a coefficient's size taken as at least 86 μV/K and at most 500. Any that it changes by over 5%, or doesn't give, is null, as is an axis's coefficient wherever its conductivity is. So is any mass or power factor that rests on one, or itself changes by over 10%, or whose best doping isn't settled. The values along an axis are null wherever it conducts under 2% as well as the best, since the fit's errors of a few meV can exceed the bands' own dispersion along it.", "The values without an axis are for grains of all orientations side by side. In so low a symmetry the axes are the conductivity's principal ones, which are found anew at each doping and temperature. It can conduct under 5% as well along the third as it does at best, so the coefficient there is of little use.", "The highest power factor is sought among the dopings of 10¹⁷ to 10²¹ per cm³ that give the coefficient the carriers' own sign, and leave the Fermi level within 0.5 eV of the gap. At 900 K it is still rising at one of those limits."]}, "run_times": {"this_property": ["r²SCAN+SOC single point with band energies, 7 runs (28 atoms, 24 k-points): from 32 s (bands at 7 k-points) to 2.1 min (bands at 54 k-points) on 16 vCPUs (Intel Xeon), summing to 9.4 min.", "Gaussian-process model of a hybrid's correction to the bands, 3 runs: 3 s each on 4 vCPUs (AMD EPYC), summing to 9 s.", "HSE06+SOC single point with band energies, 3 runs (28 atoms, 12 k-points, light settings): from 2.9 min (bands at 9 k-points) to 4.4 min (bands at 12 k-points) on 32 vCPUs (Intel Xeon), summing to 10 min.", "r²SCAN+SOC single point with band energies, 8 runs (28 atoms, 24 k-points): from 3.6 min (bands at 93 k-points) to 10 min (bands at 94 k-points) on 16 vCPUs (Intel Xeon), summing to 62 min.", "BoltzTraP2, band interpolation and Boltzmann transport, 3 runs (28 atoms, 24 bands): from 29 s (498 irreducible k-points) to 67 s (994 irreducible k-points) on 4 vCPUs (AMD EPYC), summing to 2.6 min.", "Together these used 25 vCPU-hours."]}}